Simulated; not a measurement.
{"step": "H2O* + Cl* → HCl* + OH*", "face": "Ti₅Si₃(0001)", "about": "Part of a network of reactions for the thermal atomic layer deposition of Ti5Si3 on itself. The slab was cut from the crystal at rev-vdW-DF2's lattice (a = 7.444, c = 5.105 Å), and is 7.7 Å thick, with its lowest 53% of atoms held and Si and Ti outermost. In rev-vdW-DF2 it had the lowest surface energy of 13 endings of 3 low-index faces that aren't polar, each in its smallest cell, at chemical potentials midway between those of the film's equilibria with its two neighbouring solids. It's a magnet in rev-vdW-DF2, with up to 0.3 μB on an atom, and the learned potentials that proposed its structures take no spin. In rev-vdW-DF2's tests of this slab with Cl, CO and an adatom, a finer k-mesh than the energies' moved an energy of adsorption by up to 0.005 eV (0.2%), and more held layers by 0.08 eV (3.8%), where the percentages are of those energies' mean size. The moments lie in the slab's held underside, and the calculated crystal has none. They vary by a few μB a cell with the method and the k-mesh, at little cost in energy. r²SCAN+rVV10 would make the clean slab a stronger magnet, and 10 meV an atom lower than without spin, but that state isn't used.", "method": "Plane-wave PAW DFT in our DFT code. rev-vdW-DF2 made the structures and vibrations, from starts that learned potentials proposed, and r²SCAN+rVV10, optB88-vdW and RPBE are single points on those structures. optB88-vdW is close kin to rev-vdW-DF2, so their agreement shows little, and RPBE has no dispersion, so it binds large fragments too weakly. A star marks what is adsorbed. Each fragment is alone in its cell on a clean face, where a film that grows is crowded and rough. Energies are electronic, with no zero-point energy unless they say so. The slab is Ti54Si36, with its lowest 48 atoms held, in a cell of 1.44 nm² by 25 Å, with a dipole correction. Its k-mesh is 2×2 shifted for structures and 3×3 shifted for energies, which are extrapolated from a Gaussian smearing of 0.2 eV. Each energy had a search for lower electronic states. rev-vdW-DF2's also tested for a magnet, and the other methods have spin only where it found one. Wavenumbers are with the slab held still, so by the reduced mass the stretch of a bond to one of its atoms is too low, by up to about half where that atom is much the lighter. Reactants and products are each at their lowest found, and apart, from runs that aren't among those timed here. Atoms count as bonded within 1.22 times the sum of their covalent radii plus 0.1 Å, and hollows of different stacking aren't told apart.", "search": "The learned potential PET-MAD began 18 scans and 40 guesses with the bonds half made, and refined the lowest, which it also tried at 24 other places. Another learned potential climbed from 32 copies of the lowest tops. DFT tried 1 of the lowest paths, and a lower one may exist. Moves between sites and conformers are taken to be faster than the step. One calculator jumped between all these structures, which is the likely cause of any warning on its trajectory's energy.", "known_errors": ["Against 15 barriers of small molecules on Ru, Rh, Ir and NiAl, derived from measurements (three are those of functionals that match molecular beams, one of them RPBE), the mean absolute error was 0.41 eV (46% of the mean size) in rev-vdW-DF2, 0.50 (55%) in r²SCAN+rVV10, 0.35 (39%) in optB88-vdW and 0.16 (18%) in RPBE. On average rev-vdW-DF2 put the 7 from the gas 0.56 eV (77%) too low, the 5 splittings on the surface 0.29 eV (31%) too low and the 3 recombinations 0.28 eV (22%) too high. In rev-vdW-DF2, 29 differences between them of over 0.2 eV (0.87 on average) were 58% off, and 86% had the right sign. So rev-vdW-DF2 missed our pass mark (0.2 eV and 25%, with differences under 50% off and 85% right in sign). RPBE met it. Trends between faces are barely tested. No measured case had a halogen, a precursor or a large ligand, or was on Mo or a silicide.", "A random 162 steps were searched again on PET-MAD alone, about three times as hard and from another seed. In rev-vdW-DF2 its top was over 0.1 eV lower (about 14% of a typical barrier) in 24, and that much higher in 11. Only 10 of the lower ones were converged saddles that lead to the products, and those were at most 0.5 eV lower.", "As a test of the program alone, VASP made r²SCAN+rVV10 single points on the same structures for 1099 steps of smaller fragments without spin. Its barriers differed from our DFT code's by a mean 0.004 eV (0.6% of their mean size), and by at most 0.03."], "outcome": "The top is a saddle that was converged on DFT's forces, with a negative curvature along its mode. DFT relaxations from its two sides gave the structures before and after it. Those could stop at 0.05 eV/Å, so either may be a shelf and no true minimum.", "top_above_the_reactants_eV": {"rev-vdW-DF2": 1.29, "r²SCAN+rVV10": 1.38, "optB88-vdW": 1.25, "RPBE": 1.35, "range": "0.13 eV, 10% of their mean size (0.13 eV without RPBE)"}, "reaction_energy_eV": {"rev-vdW-DF2": 0.88, "r²SCAN+rVV10": 0.96, "optB88-vdW": 0.85, "RPBE": 0.92, "range": "0.11 eV, 12% of their mean size (0.11 eV without RPBE)", "signs": "agree"}, "rates": {"about": "By transition-state theory, at kT/h over the highest in free energy of the top and the two sides, with no tunnelling, diffusion or count of equivalent paths. Where two fragments meet, a constant is per site, and is to be multiplied by both coverages. The adsorbate's atoms vibrate harmonically on a rigid slab, with imaginary modes and those under 50 cm⁻¹ raised to that, which understates the entropy of what is loosely bound.", "°C": [200, 300, 400], "forward": {"rev-vdW-DF2_zero_point_change_to_the_top_eV": -0.14, "rev-vdW-DF2_prefactor_over_the_top_at_300_°C_per_s": "5.2e+12", "log10_rate_constant_per_s": {"rev-vdW-DF2": [0.4, 2.6, 4.1], "r²SCAN+rVV10": [-0.5, 1.8, 3.5], "optB88-vdW": [0.9, 3.0, 4.4], "RPBE": [-0.2, 2.1, 3.7], "range": [1.4, 1.2, 0.9], "range_without_RPBE": [1.4, 1.2, 0.9]}}, "backward": {"rev-vdW-DF2_zero_point_change_to_the_top_eV": -0.03, "rev-vdW-DF2_prefactor_over_the_top_at_300_°C_per_s": "2.9e+12", "log10_rate_constant_per_s": {"rev-vdW-DF2": [8.4, 9.1, 9.6], "r²SCAN+rVV10": [8.3, 9.1, 9.6], "optB88-vdW": [8.5, 9.2, 9.7], "RPBE": [8.2, 9.0, 9.5], "range": [0.3, 0.2, 0.2], "range_without_RPBE": [0.2, 0.1, 0.1]}}}, "in_rev-vdW-DF2": {"apart": {"H2O*": "O to 1 Ti", "Cl*": "Cl to 3 Ti", "HCl*": "Cl to 1 Ti", "OH*": "O to 3 Ti"}, "along_the_path": {"before": {"eV_against_the_top_on_the_structures_mesh": -0.46, "parting_O1–H3_Å": 1.03, "forming_H3–Cl4_Å": 1.89, "bonded": "O to 2 Ti; Cl to 1 Ti"}, "top": {"eV_against_the_top_on_the_structures_mesh": 0.0, "parting_O1–H3_Å": 1.84, "forming_H3–Cl4_Å": 1.32, "bonded": "O to 3 Ti; Cl to 1 Ti"}, "after": {"eV_against_the_top_on_the_structures_mesh": -0.2, "parting_O1–H3_Å": 3.06, "forming_H3–Cl4_Å": 1.31, "bonded": "O to 3 Ti; Cl to 1 Ti"}}, "at_the_top": {"bonds_to_the_slab_Å": {"O1–Ti(s)": [2.14, 2.14, 2.37], "Cl4–Ti(s)": [2.68]}, "own_bonds_Å": {"O1–H2": 0.98, "H3–Cl4": 1.32}, "bader_charge_e": -0.75, "bader_charges_e": {"O1": -1.28, "H2": 0.56, "H3": 0.33, "Cl4": -0.35}, "work_function_eV": {"clean": 4.54, "with_it": 4.17}, "d_band_centre_of_the_bonded_atoms_when_clean_eV": 0.95, "moment_of_the_cell_μB": {"clean": 2.07, "with_it": 0.89}, "largest_move_of_a_slab_atom_Å": 0.22, "wavenumbers_cm-1": "136i 47 108 204 207 246 341 407 500 567 2477 3551", "structure_Å": "O1 0.00 0.00 1.10; H2 0.55 -0.31 1.84; H3 -1.13 0.64 2.40; Cl4 -2.25 1.29 2.64; Ti(s) -0.18 -1.67 -0.22; Ti(s) -1.82 1.05 0.00; Ti(s) 1.36 1.00 -0.22"}}, "doubts": ["Some of these results are doubtful; see the notes after them."], "notes_on_the_results": {"doubts": ["H2O* has no spin in r²SCAN+rVV10, which would make the slab a stronger magnet. Its energy includes rev-vdW-DF2's change with spin less the clean slab's, of -0.01 eV.", "H2O* had the program's warning on its electronic state: unconfirmed state.", "Cl* has no spin in r²SCAN+rVV10, which would make the slab a stronger magnet. Its energy includes rev-vdW-DF2's change with spin less the clean slab's, of -0.03 eV.", "Cl* had the program's warning on its electronic state: unconfirmed state.", "HCl* has no spin in r²SCAN+rVV10, which would make the slab a stronger magnet. Its energy includes rev-vdW-DF2's change with spin less the clean slab's, of -0.01 eV.", "HCl* had the program's warning on its electronic state: unconfirmed state.", "OH* has no spin in r²SCAN+rVV10, which would make the slab a stronger magnet. Its energy includes rev-vdW-DF2's change with spin less the clean slab's, of -0.04 eV.", "OH* had the program's warning on its electronic state: unconfirmed state.", "The top has no spin in r²SCAN+rVV10, which would make the slab a stronger magnet. Its energy includes rev-vdW-DF2's change with spin less the clean slab's, of -0.03 eV.", "The top had the program's warning on its electronic state: changed order, unconfirmed state."]}, "run_times": ["a search for a fragment's poses with the learned potential PET-MAD (93 atoms): 292 s on 16 vCPUs (AMD EPYC).", "a search for a step's saddles with the learned potential PET-MAD (94 atoms): 2,470 s on 16 vCPUs (AMD EPYC).", "rev-vdW-DF2 search for a saddle and its ends in our DFT code, with the learned potential PET-MAD choosing the steps (94 atoms): 1,351 s on 16 vCPUs (Intel Xeon).", "rev-vdW-DF2 relaxation of a slab in our DFT code (90 atoms): 360 s on 16 vCPUs (AMD EPYC).", "rev-vdW-DF2 single point on a slab in our DFT code, with a search for lower electronic states, 5 runs (90 to 94 atoms): 38 to 9,352 s each on 16 vCPUs (AMD EPYC, Intel Xeon).", "r²SCAN+rVV10 single point on a slab in our DFT code, with a search for lower electronic states, 2 runs (90 to 94 atoms): 334 to 533 s each on 16 vCPUs (Intel Xeon).", "optB88-vdW single point on a slab in our DFT code, with a search for lower electronic states, 2 runs (90 to 94 atoms): 889 to 1,705 s each on 16 vCPUs (AMD EPYC, Intel Xeon).", "RPBE single point on a slab in our DFT code, with a search for lower electronic states, 2 runs (90 to 94 atoms): 1,058 to 1,175 s each on 16 vCPUs (AMD EPYC).", "searches for saddles and their ends with a learned potential, and not DFT (94 atoms): 30 s on one shared H100.", "rev-vdW-DF2 force constants of an adsorbate by finite differences in our DFT code (94 atoms): 1,560 s on 16 vCPUs (Intel Xeon)."]}